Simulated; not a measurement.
{"formula": "Pt7SnSb2", "space_group": "I4/mmm", "property": "Mössbauer parameters", "of": {"nucleus": "121Sb"}, "method": {"name": "r²SCAN", "program": "dft", "known_error": "In our tests its isomer shifts missed 16 measured ones by 0.5 mm/s on average, and its quadrupole couplings missed 83 measured ones of various elements, three of them Sb's, by 10% in the median."}, "notes": ["The parameters are for atoms at rest. Velocities are for the γ ray of 37.13 keV. The coupling is eQVzz, for the ground level's tabulated quadrupole moment Q of −543 mb (Stone, IAEA, INDC(NDS)-0833, 2021).", "The isomer shift is against InSb, from the density at the nucleus by a straight line that is fitted to the measured shifts of 16 sites. In our tests that line put InSb itself at +0.47 mm/s, and not at zero. How well it ranks similar crystals hasn't been tested.", "Spin–orbit coupling is left out, which can move the gradients at and beside Pt, Sn and Sb. In our tests it moved some heavy elements' by next to nothing, and Bi's in Bi₂Se₃ by over half."], "structure": {"cell": {"a": 3.979, "c": 22.882}, "sites": [["Pt", "2a", 0, 0, 0], ["Pt", "4d", 0, 0.5, 0.25], ["Pt", "8g", 0, 0.5, 0.09], ["Sn", "2b", 0, 0, 0.5], ["Sb", "4e", 0, 0, 0.1687]], "relaxed_in": "r²SCAN", "starting_structure": "a calculated one from the Alexandria database"}, "values": {"sites": {"Sb": {"isomer_shift_mm_per_s": 2.62, "quadrupole_coupling_mm_per_s": 1.99, "Vzz_1e21_V_per_m2": -4.53, "asymmetry": 0, "Vzz_axis": "along c"}}}, "ground_state": {"method": "r²SCAN", "program": "dft", "energy_above_hull_meV_per_atom": 15, "magnetic_order": "none"}, "notes_on_the_results": {"notes": ["By Löwdin's projections, Sb's valence shell holds 1.58 s and 3.33 p electrons, of which the p orbital along the axis of Vzz holds 1.15 electrons, and the two across it 1.09 each on average. These counts move charge from anions to cations, so they compare only between sites with like neighbours, and to about 0.03 electron. In our tests an imbalance of under 0.2 electron followed the gradient poorly. In a few test crystals an s electron was worth about −19 mm/s of shift, and a p electron +1."]}, "run_times": {"this_property": ["r²SCAN single point with electric field gradients (10 atoms, 2,304 k-points): 15 s on 16 vCPUs (AMD EPYC).", "r²SCAN single point with electric field gradients (10 atoms, 1,024 k-points): 31 s on 4 vCPUs (AMD EPYC).", "r²SCAN single point (10 atoms, 675 k-points): 56 s on 4 vCPUs (AMD EPYC).", "Together these used 9.8 vCPU-minutes."]}}